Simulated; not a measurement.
{"formula": "CsHgF4", "space_group": "C2/c", "property": "relaxed structure and formation energy", "method": {"name": "r²SCAN", "program": "dft", "known_error": "On oxides and halides in our tests, it missed measured formation enthalpies by 0.07 eV per atom and volumes by 1% on average. Its competing phases and elements may have used any of our builds. Put on one zero, their energies agreed within 0.13 meV per atom in nine of ten, but about one magnetic run in fifty ended in another state."}, "notes": ["A learned potential took the relaxation's first steps, and DFT finished it. No distortion of lower symmetry was looked for, except any that an order of spins or orbitals brings, so the crystal may be unstable against one.", "The values with spin–orbit coupling rest on a further run, with no atom moved and the spins started along c. All the others leave it out.", "The hull is built from a list of measured and predicted phases of these elements, in the same method. Most of those were relaxed by a learned potential and then loosely by DFT, which in a few left the potential's cell as it was.", "A label such as F1 counts that element's sites, in the structure's order.", "The formation energy is relative to bcc Cs, solid Hg and F₂ molecules.", "Our list of phases has no other structure of this formula, so none was compared.", "Its gap is called direct or indirect in the zone of the magnetic cell, which is twice as large as the crystal's primitive cell and folds its bands.", "r²SCAN can choose the wrong magnetic order, or give one to a crystal that really has none."], "structure": {"cell": {"a": 13.497, "b": 5.577, "c": 6.632, "beta": 107.37}, "sites": [["Cs", "4e", 0, 0.1951, 0.25], ["Hg", "4c", 0.25, 0.25, 0], ["F", "8f", 0.0967, 0.339, 0.9072], ["F", "8f", 0.2041, 0.0436, 0.6447]], "relaxed_in": "r²SCAN", "before_relaxation": {"source": "a calculated one from the Alexandria database", "space_group": "C2/c", "cell": {"a": 13.724, "b": 5.703, "c": 6.809, "beta": 107.05}, "sites": [["Cs", "4e", 0, 0.2017, 0.25], ["Hg", "4c", 0.25, 0.25, 0], ["F", "8f", 0.0966, 0.3421, 0.9138], ["F", "8f", 0.2029, 0.039, 0.6477]]}}, "values": {"formation_energy_eV_per_atom": -1.928, "energy_above_hull_meV_per_atom": 0, "cohesive_energy_eV_per_atom": 2.7, "band_gap_eV": 0.88, "gap_is_direct": false, "least_direct_gap_eV": 0.9, "density_g_per_cm3": 5.71, "volume_Å3_per_atom": 19.85, "magnetic_order": "antiferromagnetic", "kind_of_order_is_decided_in_this_method": true, "net_moment_μB_per_formula_unit": 0.0, "formation_energy_with_spin_orbit_eV_per_atom": -1.936, "band_gap_with_spin_orbit_eV": 0.84, "dimensions_of_bonding": 3, "is_polar": false, "nearest_neighbours_Å": {"Hg–F": 2.04, "Cs–F": 2.95}, "neighbours": {"Cs": "10 F at 2.95 to 3.32 Å", "Hg": "6 F (2 at 2.04, 2 at 2.08 and 2 at 2.53 Å) [HgF₄ square, angles 85 to 95°]", "F1": "1 Hg at 2.04 Å and 3 Cs (1 at 2.95, 1 at 3.05 and 1 at 3.29 Å)", "F2": "2 Hg at 2.08 and 2.53 Å (140° apart) and 2 Cs at 3.29 and 3.32 Å"}, "shortest_distances_of_other_pairs_Å": {"Cs–Cs": 3.97}, "lowest_mixture_of_other_formulas": [{"formula": "Cs2HgF6", "space_group": "P6_3mc", "share_of_atoms": 0.75, "formation_energy_eV_per_atom": -2.024, "structure_is_by_analogy": true}, {"formula": "HgF2", "space_group": "Fm-3m", "share_of_atoms": 0.25, "formation_energy_eV_per_atom": -1.614, "structure_is_from": "the Materials Project"}], "energy_above_that_mixture_meV_per_atom": -6}, "notes_on_the_results": {"notes": ["Through its 6 F, Hg shares corners with 4 Hg (Hg–F–Hg 140°). That count leaves out Cs.", "At its size, the gap in r²SCAN is typically 20 to 40% too narrow, by our tests, and can be under half the real one."]}, "run_times": {"relaxation_and_ground_state": ["The learned potential PET-MAD, first guess at the structure, which DFT may not use (12 atoms): 17 s on 4 vCPUs (Intel Xeon).", "r²SCAN single point, 6 runs (12 atoms): from 10 s (60 k-points, light settings) to 20 s (72 k-points, spin-polarised, light settings) on 4 vCPUs (Intel Xeon), summing to 93 s.", "r²SCAN single point, 13 runs (spin-polarised): from 4 s (12 atoms, 60 k-points, light settings) to 21 s (24 atoms, 96 k-points) on 16 vCPUs, summing to 2.5 min.", "r²SCAN relaxation (12 atoms, 100 k-points, spin-polarised, 8 steps): 22 s on 16 vCPUs (Intel Xeon).", "r²SCAN single point with band energies, 3 runs (24 atoms, spin-polarised): from 9 s (32 k-points, bands at 13 k-points) to 30 s (96 k-points, bands at 104 k-points) on 16 vCPUs (AMD EPYC), summing to 60 s.", "r²SCAN+SOC single point with band energies (24 atoms, 32 k-points, bands at 13 k-points): 29 s on 16 vCPUs (AMD EPYC).", "Together these used 76 vCPU-minutes."]}}